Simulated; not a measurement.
{"formula": "Li2TeCl6", "space_group": "P-31m", "property": "refractive index and optical absorption", "method": {"name": "r²SCAN with spin–orbit coupling, by independent particles, with the shift that would give HSE06's gap without the coupling, and without excitons, local fields or phonons", "program": "dft", "known_error": "In our tests it missed 15 measured gaps of compounds of Tl, Pb or Bi by 0.4 eV on average, mostly too low, and eight refractive indices were 4% too high."}, "notes": ["Each transition is smeared by 0.1 eV, which limits how well an onset is placed.", "Local fields would lower the index and the absorption most for light polarised perpendicular to its layers. In our tests on four layered semiconductors, that index less the one within the layers was 0.2 to 0.6 too high, so a large birefringence may be half the real one, and a small one many times too small or of the wrong sign.", "The onsets share the error of HSE06's gap. In our tests on 150 semiconductors to which it gave 1 to 4 eV, HSE06 missed the measured gap by 0.3 eV on average, and was up to about 1 eV too narrow in ionic ones.", "The remaining notes are on the crystal's structure and ground state.", "The gap of a halide in r²SCAN+rVV10 is typically 25 to 35% too narrow, by our tests.", "With spin–orbit coupling a gap in r²SCAN+rVV10 is usually too narrow, so it needn't be nearer the real one than the gap without."], "values": {"refractive_index_at_long_wavelengths": 2.12, "electronic_permittivity": 4.5, "refractive_index_at_589_nm": 2.26, "refractive_index_at_589_nm_by_polarisation": {"across c": 2.28, "along c": 2.21}, "birefringence_at_long_wavelengths": 0.065, "birefringence_at_589_nm": 0.067, "abbe_number": 9.5, "onset_of_direct_absorption_at_1_per_μm_eV": 3.12, "onset_above_band_gap_eV": 0.0, "onset_of_direct_absorption_at_10_per_μm_eV": 3.36, "direct_absorption_at_589_nm_per_μm": 0, "efficiency_of_an_ideal_solar_cell_0.5_μm_thick_by_direct_absorption_percent": 3.2}, "structure": {"cell": {"a": 6.38, "c": 5.874}, "sites": [["Li", "2c", "1/3", "2/3", 0], ["Te", "1a", 0, 0, 0], ["Cl", "6k", 0.3335, 0, 0.2415]], "relaxed_in": "r²SCAN+rVV10", "starting_structure": "a calculated one, made by putting other elements into a structure from the Materials Project or the Crystallography Open Database and relaxing it with the learned potential PET-OMat"}, "ground_state": {"method": "r²SCAN+rVV10", "program": "dft", "energy_above_hull_meV_per_atom": 9, "magnetic_order": "none"}, "notes_on_the_results": {"notes": ["Every transition is moved up by 0.50 eV, which without the coupling would make the least direct gap 3.43 eV, as in HSE06. The coupling narrows r²SCAN's least direct gap by 0.30 eV, to 2.62 eV, which the shift makes 3.12 eV. It narrows r²SCAN's band gap by 0.30 eV, and the same change turns the 3.43 eV in HSE06 into 3.12 eV.", "The polarisations' onsets lie close together: their spread, from where one reaches 1 per μm to where all do, is 0.01 eV.", "Up to 10 eV, the mean ε₂, smoothed by 0.1 eV, has peaks of 4.7 at 3.6 eV, 5.5 at 4.3 eV, 5.4 at 5.3 eV and 7.2 at 5.9 eV.", "Sunlight (AM1.5G) offers 1.3 mA/cm² above the band gap of 3.12 eV, of which a film 500 nm thick on a mirror, with no reflection at its front, absorbs 1.2. With only the radiative loss of a perfect absorber with that gap, a film's efficiency would be 3.2%.", "Without the coupling, by the same functional and shift, absorption would reach 1 per μm at 3.44 eV, which is 0.01 eV above its band gap of 3.43 eV; the spread between polarisations would be 0.13 eV; the index at 589 nm would be 2.24; the Abbe number would be 10.8; a film's efficiency would be 1.5%."]}, "run_times": {"this_property": ["r²SCAN single point, 2 runs (9 atoms): 4 s (4×4×4 k-mesh) and 7 s (252 k-points) on 4 vCPUs (AMD EPYC).", "r²SCAN single point with band energies, 2 runs (9 atoms, 4×4×4 k-mesh): 8 s (bands at 63 k-points) and 12 s (bands at 10 k-points) on 4 vCPUs.", "HSE06 single point with band energies (9 atoms, 4×4×4 k-mesh, bands at 3 k-points): 30 s on 16 vCPUs (AMD EPYC).", "r²SCAN+SOC single point with band energies (9 atoms, 4×4×4 k-mesh, with a search for the band edges over many further k-points): 6 s on 16 vCPUs (AMD EPYC).", "r²SCAN+SOC single point with independent-particle optics (9 atoms, 150 k-points, 9,600-point k-mesh for the optics, 142 bands): 4.1 min on 16 vCPUs (AMD EPYC).", "r²SCAN single point with independent-particle optics (9 atoms, 150 k-points, 9,600-point k-mesh for the optics, 71 bands): 37 s on 16 vCPUs (AMD EPYC).", "r²SCAN single point with independent-particle optics (9 atoms, 96 k-points, 71 bands, k·p interpolation between the k-points): 33 s on 4 vCPUs (Intel Xeon).", "Together these used 89 vCPU-minutes."]}}